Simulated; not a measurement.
{"formula": "AgCd2GaTe4", "space_group": "I-42m", "property": "Pockels effect", "method": {"name": "r²SCAN perturbation theory for χ⁽²⁾, the Raman tensors and the Born charges, and r²SCAN+rVV10 finite displacements for the vibrations at Γ, in a clamped cell at 0 K and at low optical frequency", "program": "The DFT code, with our own scripts for combining those by Veithen, Gonze and Ghosez's formula", "known_error": "In our tests on three crystals whose gaps in r²SCAN are under 1.5 eV, CdSe's r was 0.9 times the measured one, GaAs's 1.4 times, and CuCl's had the wrong sign."}, "notes": ["r is in Voigt's notation, with x, y and z along a, b and c. Symmetry gives the entries that aren't listed, and all change sign in the inverted crystal.", "Each largest value is over all polarisations of the light and directions of the field. The field's sense, which isn't given, is the one that makes r positive, and its parts' signs follow that.", "A field E changes the refractive index n by −n³rE/2.", "The values leave out spin–orbit coupling.", "The remaining notes are on the crystal's structure and ground state.", "r²SCAN+rVV10 puts Cu's and Ag's filled d levels too high, so such a compound's gap is typically 0.6 to 1.1 eV too narrow, and can close.", "With spin–orbit coupling a gap in r²SCAN+rVV10 is usually too narrow, so it needn't be nearer the real one than the gap without."], "structure": {"cell": {"a": 6.424, "c": 12.54}, "sites": [["Ag", "2a", 0, 0, 0], ["Cd", "4d", 0, 0.5, 0.25], ["Ga", "2b", 0, 0, 0.5], ["Te", "8i", 0.2396, 0.2396, 0.3823]], "relaxed_in": "r²SCAN+rVV10", "starting_structure": "a guess, made by putting other elements into another crystal's structure, and relaxing or resizing it with learned potentials"}, "values": {"largest_r_pm_per_V": 7.2, "largest_n3r_pm_per_V": 179, "largest_n3r_over_the_permittivity_along_the_field_pm_per_V": 16.0, "of_the_largest_r": {"light_polarised": "at θ = 53° from z and φ = 45° from x", "field": "at θ = 58° from z and φ = 45° from x", "electrons_part_pm_per_V": 6.5, "ions_part_pm_per_V": 0.7, "clamped_permittivity_along_the_field": 11.2, "vibrations_that_give_most": [{"frequency_cm-1": 112, "part_pm_per_V": 0.27, "kinetic_energy": "48% on Ag, 28% on Cd and 19% on Te"}, {"frequency_cm-1": 149, "part_pm_per_V": 0.2, "kinetic_energy": "57% on Te and 42% on Cd"}, {"frequency_cm-1": 139, "part_pm_per_V": 0.16, "kinetic_energy": "66% on Cd and 32% on Te"}]}, "r_pm_per_V": {"r41": 6.37, "r63": 5.94}, "electrons_parts_pm_per_V": {"r41": 5.65, "r63": 5.63}, "ions_parts_pm_per_V": {"r41": 0.73, "r63": 0.31}, "refractive_indices_for_light_polarised": {"across c": 2.918, "along c": 2.913}}, "ground_state": {"method": "r²SCAN+rVV10", "program": "dft", "energy_above_hull_meV_per_atom": 6, "magnetic_order": "none"}, "notes_on_the_results": {"notes": ["The electrons' response keeps r²SCAN's own gap, which is about 1.0 eV on its k-mesh, though a mesh can miss the band edges. The cell is clamped, as above its acoustic resonances, so the part that a piezoelectric strain adds is left out.", "The product n³r is largest for about the same light and field as r.", "The ratio of n³r to the clamped permittivity along the field is largest for about the same light and field as r."]}, "run_times": {"this_property": ["r²SCAN DFPT Raman tensors and χ⁽²⁾ with their ground state (8 atoms, 4×4×4 k-mesh, 10×10×10 k-mesh for the density and further k-points of its own for the field's response): 17 min on 16 vCPUs (AMD EPYC).", "r²SCAN+rVV10 finite-difference Γ-point phonons with their ground state (8 atoms, 5×5×5 k-mesh): 60 s on 16 vCPUs (AMD EPYC).", "r²SCAN DFPT permittivity and Born charges with their ground state (8 atoms, 5×5×5 k-mesh, 10×10×10 k-mesh for the density and further k-points of its own for the field's response): 1.9 min on 16 vCPUs (AMD EPYC).", "Together these used 5.2 vCPU-hours."]}}